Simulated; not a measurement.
{"formula": "C21H14F2O2", "space_group": "P-1", "property": "electric field gradients and quadrupole couplings", "method": {"name": "r²SCAN+rVV10", "program": "dft", "known_error": "In our tests on 74 crystals, 83 quadrupole couplings of various elements lay typically 10% from the measured ones, and within 25% four times in five, though small ones can be far off."}, "notes": ["The gradients are for atoms at rest. Vzz is the tensor's principal value of largest size. A coupling is the size of eQVzz/h, for the isotope's tabulated quadrupole moment Q (Stone, IAEA, INDC(NDS)-0833, 2021). A site's number counts its element's sites in the structure's order.", "Our tests had no ²H. Where water or a CH₃, NH₃ or NH₄ group turns, a measured coupling is an average, and can be far smaller.", "The remaining notes are on the crystal's structure and ground state.", "In a crystal of molecules, the gap in r²SCAN+rVV10 was typically 35 to 45% narrower than by G₀W₀ in our tests."], "caution": "Some of these results are doubtful; see the notes after them.", "values": {"sites": {"C1": {"Vzz_1e21_V_per_m2": 2.09, "asymmetry": 0.35}, "C2": {"Vzz_1e21_V_per_m2": 2.42, "asymmetry": 0.34}, "C3": {"Vzz_1e21_V_per_m2": 2.73, "asymmetry": 0.08}, "C4": {"Vzz_1e21_V_per_m2": 2.18, "asymmetry": 0.3}, "C5": {"Vzz_1e21_V_per_m2": 3.49, "asymmetry": 0.08}, "C6": {"Vzz_1e21_V_per_m2": 2.13, "asymmetry": 0.5}, "C7": {"Vzz_1e21_V_per_m2": 4.54, "asymmetry": 0.21}, "C8": {"Vzz_1e21_V_per_m2": 4.16, "asymmetry": 0.99}, "C9": {"Vzz_1e21_V_per_m2": 3.37, "asymmetry": 0.02}, "C10": {"Vzz_1e21_V_per_m2": 2.43, "asymmetry": 0.22}, "C11": {"Vzz_1e21_V_per_m2": 4.05, "asymmetry": 0.31}, "C12": {"Vzz_1e21_V_per_m2": -4.7, "asymmetry": 0.61}, "C13": {"Vzz_1e21_V_per_m2": 2.42, "asymmetry": 0.24}, "C14": {"Vzz_1e21_V_per_m2": 3.06, "asymmetry": 0.15}, "C15": {"Vzz_1e21_V_per_m2": -3.07, "asymmetry": 0.83}, "C16": {"Vzz_1e21_V_per_m2": 3.06, "asymmetry": 0.19}, "C17": {"Vzz_1e21_V_per_m2": 2.29, "asymmetry": 0.28}, "C18": {"Vzz_1e21_V_per_m2": 2.63, "asymmetry": 0.06}, "C19": {"Vzz_1e21_V_per_m2": 1.95, "asymmetry": 0.33}, "C20": {"Vzz_1e21_V_per_m2": 3.31, "asymmetry": 0.18}, "C21": {"Vzz_1e21_V_per_m2": -3.89, "asymmetry": 0.39}, "H1": {"Vzz_1e21_V_per_m2": 2.91, "asymmetry": 0.07, "isotope": "2H", "quadrupole_coupling_size_MHz": 0.201, "highest_NQR_line_MHz": 0.154}, "H2": {"Vzz_1e21_V_per_m2": 2.91, "asymmetry": 0.09, "isotope": "2H", "quadrupole_coupling_size_MHz": 0.201, "highest_NQR_line_MHz": 0.155}, "H3": {"Vzz_1e21_V_per_m2": 2.92, "asymmetry": 0.07, "isotope": "2H", "quadrupole_coupling_size_MHz": 0.201, "highest_NQR_line_MHz": 0.155}, "H4": {"Vzz_1e21_V_per_m2": 2.83, "asymmetry": 0.06, "isotope": "2H", "quadrupole_coupling_size_MHz": 0.196, "highest_NQR_line_MHz": 0.15}, "H5": {"Vzz_1e21_V_per_m2": 2.86, "asymmetry": 0.03, "isotope": "2H", "quadrupole_coupling_size_MHz": 0.197, "highest_NQR_line_MHz": 0.15}, "H6": {"Vzz_1e21_V_per_m2": 2.88, "asymmetry": 0.07, "isotope": "2H", "quadrupole_coupling_size_MHz": 0.199, "highest_NQR_line_MHz": 0.153}, "H7": {"Vzz_1e21_V_per_m2": 2.91, "asymmetry": 0.05, "isotope": "2H", "quadrupole_coupling_size_MHz": 0.201, "highest_NQR_line_MHz": 0.154}, "H8": {"Vzz_1e21_V_per_m2": 2.75, "asymmetry": 0.03, "isotope": "2H", "quadrupole_coupling_size_MHz": 0.19, "highest_NQR_line_MHz": 0.144}, "H9": {"Vzz_1e21_V_per_m2": 2.9, "asymmetry": 0.06, "isotope": "2H", "quadrupole_coupling_size_MHz": 0.2, "highest_NQR_line_MHz": 0.153}, "H10": {"Vzz_1e21_V_per_m2": 2.91, "asymmetry": 0.07, "isotope": "2H", "quadrupole_coupling_size_MHz": 0.201, "highest_NQR_line_MHz": 0.154}, "H11": {"Vzz_1e21_V_per_m2": 2.92, "asymmetry": 0.08, "isotope": "2H", "quadrupole_coupling_size_MHz": 0.201, "highest_NQR_line_MHz": 0.155}, "H12": {"Vzz_1e21_V_per_m2": 2.89, "asymmetry": 0.07, "isotope": "2H", "quadrupole_coupling_size_MHz": 0.2, "highest_NQR_line_MHz": 0.153}, "H13": {"Vzz_1e21_V_per_m2": 2.68, "asymmetry": 0.08, "isotope": "2H", "quadrupole_coupling_size_MHz": 0.185, "highest_NQR_line_MHz": 0.143}, "H14": {"Vzz_1e21_V_per_m2": 2.73, "asymmetry": 0.06, "isotope": "2H", "quadrupole_coupling_size_MHz": 0.189, "highest_NQR_line_MHz": 0.144}, "O1": {"Vzz_1e21_V_per_m2": -16.7, "asymmetry": 0.05, "Vzz_axis": "at 90° to its shortest bond (to C)", "isotope": "17O", "quadrupole_coupling_size_MHz": 10.4, "highest_NQR_line_MHz": 3.11}, "O2": {"Vzz_1e21_V_per_m2": 17.9, "asymmetry": 0.8, "Vzz_axis": "at 31° to its shortest bond (to C)", "isotope": "17O", "quadrupole_coupling_size_MHz": 11.1, "highest_NQR_line_MHz": 3.03}, "F1": {"Vzz_1e21_V_per_m2": 27.5, "asymmetry": 0.19}, "F2": {"Vzz_1e21_V_per_m2": 27.0, "asymmetry": 0.22}}}, "structure": {"cell": {"a": 7.828, "b": 9.775, "c": 10.845, "alpha": 99.67, "beta": 99.16, "gamma": 107.73}, "sites": [["C", "2i", 0.0042, -0.0007, 0.2425], ["C", "2i", 0.0179, 0.4467, 0.3309], ["C", "2i", 0.0003, 0.659, 0.5972], ["C", "2i", 0.056, 0.8653, 0.9176], ["C", "2i", 0.0597, 0.1192, 0.1854], ["C", "2i", 0.0777, 0.8773, 0.4253], ["C", "2i", 0.1347, 0.9932, 0.3547], ["C", "2i", 0.139, 0.5455, 0.7426], ["C", "2i", 0.1712, 0.1069, 0.8077], ["C", "2i", 0.1741, 0.7567, 0.5979], ["C", "2i", 0.2023, 0.8647, 0.52], ["C", "2i", 0.2279, 0.9732, 0.9644], ["C", "2i", 0.2883, 0.094, 0.9119], ["C", "2i", 0.298, 0.6188, 0.1177], ["C", "2i", 0.3135, 0.6427, 0.7475], ["C", "2i", 0.3301, 0.7483, 0.6757], ["C", "2i", 0.3561, 0.4977, 0.0989], ["C", "2i", 0.359, 0.7215, 0.235], ["C", "2i", 0.4663, 0.4217, 0.6817], ["C", "2i", 0.4748, 0.6998, 0.3354], ["C", "2i", 0.4772, 0.4801, 0.1989], ["H", "2i", 0.0136, 0.7737, 0.963], ["H", "2i", 0.0634, 0.1973, 0.6006], ["H", "2i", 0.1223, 0.3327, 0.4587], ["H", "2i", 0.1509, 0.523, 0.3302], ["H", "2i", 0.1962, 0.2001, 0.2236], ["H", "2i", 0.2189, 0.2013, 0.7667], ["H", "2i", 0.2062, 0.6337, 0.039], ["H", "2i", 0.3422, 0.9418, 0.5384], ["H", "2i", 0.3131, 0.4186, 0.0075], ["H", "2i", 0.3163, 0.8174, 0.248], ["H", "2i", 0.3773, 0.4397, 0.6034], ["H", "2i", 0.4233, 0.1755, 0.9525], ["H", "2i", 0.4666, 0.8225, 0.6788], ["H", "2i", 0.4773, 0.2222, 0.5721], ["O", "2i", 0.2911, 0.0862, 0.3882], ["O", "2i", 0.4672, 0.6404, 0.8275], ["F", "2i", 0.1239, 0.4425, 0.8124], ["F", "2i", 0.3399, 0.9611, 0.0666]], "relaxed_in": "r²SCAN+rVV10", "starting_structure": "a measured one from the Crystallography Open Database"}, "ground_state": {"method": "r²SCAN+rVV10", "program": "dft", "energy_above_hull_meV_per_atom": 255, "magnetic_order": "none"}, "notes_on_the_results": {"notes": ["By Löwdin's projections, O1's p orbital along the axis of Vzz holds 1.85 electrons, and the two across it 1.46 each on average; O2's p orbital along the axis of Vzz holds 1.25 electrons, and the two across it 1.73 each on average. These counts move charge from anions to cations, so they compare only between sites with like neighbours, and to about 0.03 electron. In our tests such counts followed large changes of a gradient, but not always those of about 10%.", "Where the asymmetry is near 1, Vzz's sign and axis say little.", "The remaining notes are on the crystal's structure and ground state.", "Its volume ends 8% smaller than in the measured structure from which it began. The calculation leaves out thermal and zero-point expansion."]}, "run_times": {"this_property": ["r²SCAN+rVV10 single point with electric field gradients (78 atoms, 60 k-points): 43 s on 16 vCPUs (Intel Xeon).", "r²SCAN+rVV10 single point (78 atoms, 60 k-points): 64 s on 16 vCPUs (AMD EPYC).", "Together these used 29 vCPU-minutes."]}}